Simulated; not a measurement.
{"formula": "ScCrF6", "space_group": "Fm-3m", "property": "Bader charges", "method": {"name": "r²SCAN+U (U = 1 eV on Cr), with Bader's analysis of the density", "program": "our DFT code", "known_error": "In our tests on over 100 crystals, our DFT code's and VASP's mean charges of an element differed by 0.01 e in the median, and by about 0.3 e at most, in perchlorates, where our DFT code's match a calculation with all the electrons."}, "notes": ["A Bader charge is not an oxidation state: in a salt it's usually smaller, and in an alloy it also counts how the atoms share the space.", "Our own script averages the atoms' charges, and gives any maximum of the density on a bond between two like atoms of a non-metal or metalloid to those atoms.", "The remaining notes are on the crystal's structure and ground state.", "In our tests on five chlorides and bromides, the gap in r²SCAN with a U was up to 1.5 eV too narrow. We have tested no fluoride, whose gap may be several eV too narrow.", "r²SCAN+U can choose the wrong magnetic order, or give one to a crystal that really has none."], "caution": "The crystal's structure or ground state is in some doubt; see the notes after the results.", "structure": {"cell": {"a": 7.832}, "sites": [["Sc", "4a", 0, 0, 0], ["Cr", "4b", 0.5, 0.5, 0.5], ["F", "24e", 0.2567, 0, 0]], "relaxed_in": "r²SCAN+U (U = 1 eV on Cr)", "starting_structure": "a calculated one, made by putting other elements into a structure from the Materials Project or the Crystallography Open Database and relaxing it with the learned potential PET-OMat"}, "values": {"mean_charges_e": {"Sc": 2.29, "Cr": 2.12, "F": -0.74}, "mean_basin_volumes_Å3": {"Sc": 8.1, "Cr": 7.4, "F": 15.7}}, "ground_state": {"method": "r²SCAN+U", "program": "our DFT code", "energy_above_hull_meV_per_atom": 7, "magnetic_order": "antiferromagnetic"}, "notes_on_the_results": {"notes": ["The basins leave out 9% of the cell, where the density is under 0.001 electrons per bohr³.", "The remaining notes are on the crystal's structure and ground state.", "The crystal lies 7 meV per atom above another structure of this formula, one from our own calculations in space group R-3."]}, "run_times": {"this_property": ["Our DFT code, r²SCAN+U single point with Bader charges (16 atoms, 216 k-points, spin-polarised): 13 s on 16 vCPUs (AMD EPYC)."]}}